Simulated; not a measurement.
{"formula": "Sc2TeS", "space_group": "R3m", "property": "phonon-limited electrical resistivity", "method": {"name": "An attempt at harmonic phonons and their coupling to the electrons by linear response in PBEsol, with spin–orbit coupling, and then at the Boltzmann equation, whose result our own script scales to the converged plasma energy", "program": "dft"}, "notes": ["Te and S are ordered here on sites with like surroundings, over which a real sample may mix them at random. The resistivity is the ordered model's. Scattering by disorder is left out, and can far outweigh the phonons', so the disordered alloy's may be many times higher.", "The second relaxation has no spin–orbit coupling.", "It's in PBEsol since we don't run r²SCAN's linear response with spin–orbit coupling."], "caution": "Some of these results are doubtful; see the notes after them.", "values": {"resistivity_300K_microohm_cm": null}, "structure": {"cell": {"a": 3.809, "c": 20.165}, "sites": [["Sc", "3a", 0, 0, 0], ["Sc", "3a", 0, 0, 0.197], ["Te", "3a", 0, 0, 0.4306], ["S", "3a", 0, 0, 0.6013]], "relaxed_in": "r²SCAN", "starting_structure": "a calculated one from the Alexandria database"}, "ground_state": {"method": "r²SCAN", "program": "dft", "energy_above_hull_meV_per_atom": 41, "magnetic_order": "none"}, "notes_on_the_results": {"notes": ["No value is given. It is a semimetal or a poor metal, with a plasma energy of 1.1 eV in PBEsol, whose few carriers depend too much on the functional and the mesh.", "The run's numbers follow all the same. They may be far off.", "The DFT code relaxed the crystal again in PBEsol, where its volume is 4.0% smaller. Linear response gave its harmonic phonons and their coupling to the electrons, with spin–orbit coupling, on a mesh that stands for a supercell 13 Å wide. The electrons' smearing of 0.4 eV, with which the phonons were calculated, can hide a weak charge-density wave. For the sums over the Fermi surface, the phonons and their coupling were interpolated onto a much denser mesh.", "By the Boltzmann equation, phonons give a perfect crystal 59.3 μΩ cm at 300 K, as the inverse of its mean conductivity. It is 47.6 in the plane of a and b, and 117 along c.", "Carriers, in PBEsol: a plasma energy of 1.12 eV, 0.12 states per eV per atom at the Fermi level, and a root mean square speed of 0.28 × 10⁶ m/s. The plasma energy is a root mean square over directions. It is 1.25 in the plane of a and b, and 0.801 along c.", "Scattering: λ = 0.07, and λ_tr = 0.07 with each collision counted by how much it turns the current. Half of λ_tr comes from phonons under 25.6 meV. The lifetime, by Drude's formula, is 65.7 fs.", "In μΩ cm, the resistivity is 1207 λ_tr over the square of the plasma energy in eV, times 0.92 for how fully 300 K excites the phonons, and times 0.98 for the rest: the current favours the states that scatter least, and the bands change within kT of the Fermi level. With only the temperature and the phonons' excitation changed, as in Ziman's formula, it rises by 0.388% per K at 300 K, and falls to 6.74 μΩ cm at 77 K, where that formula errs high. Half of the resistivity at 77 K comes from phonons under 19.2 meV.", "The mean free path, weighted by the current, is 20.7 nm. A square wire 8 nm wide along the best of three directions at right angles would have 130 μΩ cm, if its walls scatter every electron diffusely. Wires in other directions may differ: in our two tests on cubic metals, they gave up to 7% more in NiAl, and about twice as much in ReO₃.", "By Drude's formula, the resistivity is scaled from the plasma energy on the Fermi surface's mesh to the converged one. The mean free path isn't scaled, and its change with the mesh isn't given. With an eighth of the points on the mesh for the Fermi surface, the resistivity comes out 4% lower, and changes by up to 4% along single directions, and the wire's differs by 1%. The full mesh's density of states is within 3% of the converged one. The phonons' own mesh wasn't refined. The phonons were calculated directly at none of the wavevectors that would double the primitive cell, so an instability there could be missed.", "The remaining notes are on the crystal's structure and ground state.", "The crystal lies 41 meV per atom above another structure of this formula, one built by analogy with a form of Sc₂CTe, in space group P6_3/mmc.", "The ground state's bands, in r²SCAN, touch or overlap only slightly, and that functional can close a real gap."], "on_the_method": {"known_error": "In our tests on 16 heavy metals it gave 0.6 to 1.3 times the measured resistivities, and typically 0.85 times. Those runs had passed the checks that this one failed."}}, "run_times": {"this_property": ["PBEsol single point (4 atoms, 108 k-points): 5 s on 4 vCPUs (AMD EPYC).", "PBEsol relaxation (4 atoms, 500 k-points, 6 steps): 14 s on 4 vCPUs (AMD EPYC).", "PBEsol relaxation (4 atoms, 2,916 k-points, 4 steps): 11 s on 16 vCPUs (AMD EPYC).", "PBEsol+SOC DFPT electron–phonon coupling with its ground state, Boltzmann resistivity and Eliashberg equations (4 atoms, 675 k-points, 25-point q-mesh, 12,800-point fine k- and q-mesh): 2.2 h on 60 vCPUs (Intel Xeon).", "Together these used 130 vCPU-hours."]}}